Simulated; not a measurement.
{"formula": "CaFe2NpO6", "space_group": "P1", "property": "magnetic ground state among collinear orders", "method": {"name": "r²SCAN+U (U = 2.5 eV on Fe)", "program": "dft", "known_error": "On oxides and halides with a U in our tests, it told rightly whether a magnet has a net moment or is an antiferromagnet in 158 of 184, missed measured ordered moments by 0.3 μB on average, and gave an order to 10 of 11 that really have none."}, "notes": ["The moments are spins alone, and a site's is that within a sphere whose radius is about 0.4 of its atom's shortest bond.", "A label such as Fe1 counts that element's sites, in the structure's order.", "The values with spin–orbit coupling rest on a further run, with no atom moved and the spins started along c. All the others leave it out. A small change in an actinide's spin doesn't show that the coupling matters little.", "A partly filled 5f shell has several states in r²SCAN, and a calculation can end in one that is up to 0.1 eV per atom above the lowest, with another gap and another ranking of the magnetic orders.", "The moments on neptunium are the spins alone, without the orbital moment, which opposes the spin and is usually as large or larger. The real moments on neptunium, and their order, may be quite different, or they may vanish.", "The fillings of the 5f orbitals in these states weren't compared, so some of the difference between them may not be a coupling of the spins.", "r²SCAN puts the filled 5f levels of neptunium too high and the empty ones too low, so the real gap may be much wider than r²SCAN's, as it was by 1.5 to 2 eV in our tests of three dioxides.", "With spin–orbit coupling a gap in r²SCAN+U is usually too narrow, so it needn't be nearer the real one than the gap without."], "caution": "Some of these results are doubtful; see the notes after them.", "structure": {"cell": {"a": 5.417, "b": 5.483, "c": 5.755, "alpha": 90.43, "beta": 116.47, "gamma": 119.48}, "sites": [["Ca", "1a", 0, 0, 0], ["Fe", "1a", 0.566, 0.2748, 0.8499], ["Fe", "1a", 0.5983, 0.8191, 0.3834], ["Np", "1a", 0.982, 0.49, 0.4662], ["O", "1a", 0.0979, 0.2116, 0.6646], ["O", "1a", 0.1175, 0.436, 0.2041], ["O", "1a", 0.4665, 0.8843, 0.661], ["O", "1a", 0.5231, 0.105, 0.1716], ["O", "1a", 0.7792, 0.6883, 0.2105], ["O", "1a", 0.7935, 0.5562, 0.6858]], "relaxed_in": "r²SCAN+U (U = 2.5 eV on Fe)", "starting_structure": "a calculated one from the Alexandria database"}, "values": {"magnetic_order": "ferrimagnetic", "kind_of_order_is_decided_in_this_method": true, "net_moment_μB_per_formula_unit": 1.0, "magnetisation_T": 0.091, "site_moments_μB": {"Fe1": 3.35, "Fe2": -3.42, "Np": 1.11, "O1": -0.06, "O2": -0.08, "O3": -0.06, "O4": -0.06, "O5": -0.07, "O6": -0.04}, "with_spin_orbit": {"sizes_of_spin_moments_μB": {"Fe": 3.38, "Np": 1.02}, "net_spin_moment_μB_per_formula_unit": 0.94}, "without_it_on_the_same_k_points": {"sizes_of_spin_moments_μB": {"Fe": 3.38, "Np": 1.11}, "net_spin_moment_μB_per_formula_unit": 1.0}, "list_of_orders": [{"order": "the ground state's order (spins opposed in none of the Fe1–Np pairs at 3.05 Å, all of the Fe2–Np pairs at 3.12 Å, all at 3.18 Å, all at 3.27 Å, all of the Fe1–Fe2 pairs at 3.94 Å, all at 3.98 Å and all at 4.16 Å)", "energy_meV_per_magnetic_atom": -23}, {"order": "spins opposed in all of the Fe1–Np pairs at 3.05 Å, all of the Fe2–Np pairs at 3.12 Å, none at 3.18 Å, none at 3.27 Å, all of the Fe1–Fe2 pairs at 3.94 Å, none at 3.98 Å and all at 4.16 Å", "energy_meV_per_magnetic_atom": -20}, {"order": "spins opposed in none of the Fe1–Np pairs at 3.05 Å, all of the Fe2–Np pairs at 3.12 Å, none at 3.18 Å, none at 3.27 Å, all of the Fe1–Fe2 pairs at 3.94 Å, all at 3.98 Å and none at 4.16 Å", "energy_meV_per_magnetic_atom": -18.4}, {"order": "parallel spins", "energy_meV_per_magnetic_atom": 0}, {"order": "Fe opposed to Np (spins opposed in all of the Fe1–Np pairs at 3.05 Å, all of the Fe2–Np pairs at 3.12 Å, all at 3.18 Å, all at 3.27 Å, none of the Fe1–Fe2 pairs at 3.94 Å, none at 3.98 Å and none at 4.16 Å)", "energy_meV_per_magnetic_atom": 1.1}]}, "ground_state": {"method": "r²SCAN+U", "program": "dft", "energy_above_hull_meV_per_atom": 118}, "notes_on_the_results": {"notes": ["By their coarse meshes of k-points, the list's energies can be several meV off.", "Spins are parallel out to 3.04 Å, and opposed in all of the Fe2–Np pairs at 3.11 Å and in all at 3.18 Å. The pairs that O bridges at over 140° are Fe–O–Fe at 3.97 Å (141°), all opposed.", "This is the lowest state found from 33 collinear starts. The list's distances and energies, per Fe or Np atom, are from rougher runs with fewer k-points, on the structure relaxed from parallel spins. With the two compared states relaxed and with the full k-points, this state lies 25 meV per Fe or Np atom below parallel spins. The list leaves out further states, from −18.4 up.", "The electrons with a U may settle in several states, and this is the lowest that a search found in this cell."]}}